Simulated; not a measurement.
{"formula": "PdRh2Te2", "space_group": "Ibam", "property": "orbital make-up of the electronic states", "method": {"name": "r²SCAN, with Löwdin's projections of the states", "program": "our DFT code", "known_error": "In our tests on 61 crystals, our DFT code and VASP agreed within 0.05 eV on a centre and 1 point on a share nine times in ten, but another choice of orbitals often changes a share by 10 to 60% of itself, and typically moves a centre by 0.1 eV, or by 0.3 for an early metal's d and 0.7 for a metal's p."}, "notes": ["Our DFT code projects the states on free atoms' orbitals, made orthogonal by Löwdin's method, and our own script averages over energy, so counts and shares are approximate.", "A shell's centre is the mean energy of the middle 80% of its filled states, over all its element's atoms, and its marks are the means around their 10% and 90% points. Its count includes its share of the bonds, so a formally empty shell has one too.", "Energies are from the Fermi level, and states are counted down to −12 eV, or −17 for Te 5s and Te 5p. A shell may have gaps between its marks, so its centre is a mean and needn't be a level. Weight in a distant band can pull a mark far out, and the centre too.", "Densities of states are of both spins, and are converged to about 5%, except beside narrow peaks and in dips. Those at the Fermi level are averaged over about 0.1 eV, so beside a steep edge they take in its tail.", "The rest of the states lies in shells that aren't named, such as most elements' outer s, or in no orbital, as between the atoms. Most metals' empty p shells aren't projected on, so their neighbours' counts and shares take in part of that weight.", "These states are calculated without spin–orbit coupling, which would split Te 5p."], "structure": {"cell": {"a": 6.61, "b": 10.762, "c": 5.254}, "sites": [["Pd", "4a", 0, 0, 0.25], ["Rh", "8j", 0.1304, 0.3898, 0], ["Te", "8j", 0.2474, 0.6506, 0]], "relaxed_in": "r²SCAN", "starting_structure": "a calculated one from the Alexandria database"}, "values": {"filled_shells": {"Pd 4d": {"electrons_per_atom": 9.2, "centre_eV": -3.35, "lower_mark_eV": -5.5, "upper_mark_eV": -1.4}, "Rh 4d": {"electrons_per_atom": 8.4, "centre_eV": -2.32, "lower_mark_eV": -4.8, "upper_mark_eV": -0.8}, "Te 5s": {"electrons_per_atom": 1.7, "centre_eV": -12.55, "lower_mark_eV": -13.5, "upper_mark_eV": -6.6}, "Te 5p": {"electrons_per_atom": 3.9, "centre_eV": -4.79, "lower_mark_eV": -6.6, "upper_mark_eV": -1.4}}, "states_at_the_fermi_level_per_eV_per_atom": 0.29, "mean_states_per_eV_per_atom_in_ranges_from_the_fermi_level": {"−1.5 to 0 eV": 0.93, "−0.3 to 0 eV": 0.43, "0 to 0.3 eV": 0.36, "0 to 1.5 eV": 0.48}, "shares_at_the_fermi_level_percent": {"Rh 4d": 53, "Te 5p": 26, "Pd 4d": 10, "Te 5s": 4, "the rest": 7}, "states_at_the_fermi_level_per_eV_per_atom_of_its_element": {"Pd 4d": 0.14, "Rh 4d": 0.39, "Te 5s": 0.031, "Te 5p": 0.19}}, "ground_state": {"method": "r²SCAN", "program": "our DFT code", "energy_above_hull_meV_per_atom": 45, "magnetic_order": "none"}, "notes_on_the_results": {"notes": ["Within 1.5 eV of the Fermi level the density of states, per eV and atom and averaged over about 0.1 eV, is highest (1.60) at the lower end of that range. Within 1.5 eV of the Fermi level it is lowest (0.29) at +0.05 eV."]}, "run_times": {"this_property": ["Our DFT code, r²SCAN single point with density of states (10 atoms, 8×8×8 k-mesh, 14×14×14 k-mesh for the density of states): 38 s on 16 vCPUs (AMD EPYC)."]}}